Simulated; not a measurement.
{"formula": "Nd(HF)(BF4)2F", "space_group": "P2_1/m", "property": "core-level shift in X-ray photoemission", "of": {"line": "B 1s", "reference": "ZrB₂, in space group 191"}, "method": {"name": "r²SCAN without spin–orbit coupling, with a core electron taken out of one atom in a supercell of 56 atoms, and the valence electrons relaxed (ΔSCF). Our own script subtracts the reference crystal's result", "program": "VASP 6.6.1, with our DFT code and pydefect 0.10.1 for a charged supercell's images", "known_error": "Our only tests on halides were five lines of Cl, Br and I, whose shifts lay from 0.3 eV below rough measured ones to 1.7 above them, and in oxides with a gap most shifts were about 1 eV too high."}, "notes": ["The hole leaves the supercell charged. The screening part includes a correction of +1.18 eV for its periodic images, with the electrons' permittivity of 2.0 that our DFT code gives in r²SCAN.", "Counted from the valence band's top, as the known error's measurements of such crystals are too, a shift tells as much of that top as of the atom's charge. Counted from the Fermi level, as most spectra are, the line would lie higher by up to that top's real distance from the conduction band. The top is r²SCAN's, whose error differs between kinds of state, so a small shift between two crystals with unlike tops may be the functional's.", "The 4f electrons of Nd are held in the core, so the line is counted from a valence band's top that leaves out their levels, though those may be the real crystal's highest filled ones.", "The sites of B are numbered as the structure lists them, and a value without a site is the mean over its atoms.", "A positive shift is a higher binding energy than the reference's. The initial-state part is from the level's depth in the ground state, and the screening part is positive where the hole is screened less well than in the reference. Satellites, vibrations and surfaces are left out.", "The level's depth is from the crystal's own cell, and the screening part from two runs of the supercell with the same settings, with the hole and without. There the hole's atom is a species of its own, and the others may have softer PAW files.", "The reference was calculated at its measured structure.", "The remaining notes are on the crystal's structure and ground state.", "Nd is calculated as trivalent, with its 4f electrons held in the core, so their moment and levels are left out. Its PAW file is pslibrary's, regenerated with an added f projector that was set by agreement with VASP.", "The gap in r²SCAN is usually too narrow, but the 4f levels that are left out, above all Pr's and Tb's, can really lie inside a wide gap, and make the real one narrower still."], "values": {"binding_energy_from_the_valence_band_top_eV": 190.53, "binding_energy_shift_eV": 2.63, "initial_state_part_eV": -1.76, "screening_part_eV": 4.39, "binding_energy_from_the_valence_band_top_by_site_eV": {"B1": 190.31, "B2": 190.74}, "binding_energy_shift_by_site_eV": {"B1": 2.41, "B2": 2.84}, "initial_state_part_by_site_eV": {"B1": -1.98, "B2": -1.55}, "screening_part_by_site_eV": {"B1": 4.39, "B2": 4.39}, "counted_from": "the valence band's top", "reference_counted_from": "the Fermi level"}, "structure": {"cell": {"a": 7.143, "b": 5.878, "c": 8.719, "beta": 112.97}, "sites": [["Nd", "2e", 0.2345, 0.25, 0.1574], ["B", "2e", 0.4219, 0.25, 0.8108], ["B", "2e", 0.739, 0.25, 0.5495], ["H", "2e", 0.9447, 0.25, 0.3616], ["F", "2a", 0, 0, 0], ["F", "2e", 0.2796, 0.25, 0.8868], ["F", "2e", 0.3298, 0.25, 0.6421], ["F", "2e", 0.5735, 0.25, 0.396], ["F", "2e", 0.9506, 0.25, 0.2532], ["F", "2e", 0.9196, 0.25, 0.524], ["F", "4f", 0.2683, 0.556, 0.3593], ["F", "4f", 0.4516, 0.5557, 0.1317]], "relaxed_in": "r²SCAN", "starting_structure": "a calculated one from the Materials Project"}, "ground_state": {"method": "r²SCAN", "program": "our DFT code", "energy_above_hull_meV_per_atom": 0, "magnetic_order_without_4f_moments": "none"}, "run_times": {"this_property": ["Our DFT code, r²SCAN DFPT permittivity and Born charges with their ground state (28 atoms, 30 k-points): 1.7 min on 16 vCPUs (AMD EPYC).", "pydefect, image-charge correction: 2 s on 4 vCPUs (AMD EPYC).", "Its runs, timed or not, include those on its reference."]}}